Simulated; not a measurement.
{"formula": "Y4O4S3", "space_group": "Amm2", "property": "lattice thermal conductivity", "of": {"temperature_K": 300}, "method": {"name": "the phonons' Boltzmann equation with three-phonon, four-phonon and isotope scattering, and wave-like tunnelling between branches, on forces from r²SCAN", "program": "The DFT code, phono3py 4.13 and FourPhonon 1.3, with our own scripts for the force constants", "known_error": "In our test of r²SCAN near 300 K on 44 crystals that are bonded in three dimensions, it lay typically 13% above single crystals' measured values and 50% above polycrystals', and one in ten was off by a factor of 2."}, "notes": ["The crystal is taken as perfectly ordered, and any mixing of its elements on one kind of site, as in a solid solution, would usually lower the conductivity, and greatly if their masses differ widely.", "The conductivity is a mean over directions, for the perfect lattice as it is at 0 K, whether or not that survives to this temperature.", "The force constants were fitted to the forces in 128 randomly displaced supercells, with Born charges found by perturbation theory with r²SCAN.", "The strongest bonds set the cubic forces' share, which says little of a loosely held atom.", "The carriers' medians are weighted by the heat that each mode carries, and that of the free path needn't be the product of the other two. These medians follow whichever modes still carry the heat, so more scattering can raise them.", "The carriers' speed along a direction is only its part that way, and the figures that name no direction are of the mean.", "Branches are counted from the lowest at each wavevector.", "The phonons' mesh has 910 wavevectors, and a listed mode's share of the heat is that of all its equivalent wavevectors together. The modes nearest Γ also stand for the longer waves that the mesh misses, so their shares, and those of the lowest frequencies, depend on the mesh.", "Tunnelling between branches is in the conductivity, and is left out of the shares of the heat and of the medians.", "An element's sites are numbered in the order in which the structure lists them.", "Wavevectors q are in the reciprocal axes of the conventional cell.", "The remaining notes are on the crystal's structure and ground state.", "The gap in r²SCAN is typically 20 to 30% too narrow, by our tests."], "structure": {"cell": {"a": 8.155, "b": 3.775, "c": 12.082}, "sites": [["Y", "2a", 0, 0, 0], ["Y", "2b", 0.5, 0, 0.0175], ["Y", "4c", 0.2358, 0, 0.6865], ["O", "2a", 0, 0, 0.5925], ["O", "2b", 0.5, 0, 0.6198], ["O", "4c", 0.2449, 0, 0.0854], ["S", "2a", 0, 0, 0.3172], ["S", "4c", 0.3683, 0, 0.3521]], "relaxed_in": "r²SCAN", "starting_structure": "a calculated one, made by putting other elements into a structure from the Materials Project or the Crystallography Open Database and relaxing it with the learned potential PET-OMat"}, "values": {"conductivity_W_per_m_K": 7.0, "conductivity_by_axis_W_per_m_K": {"a": 7.7, "b": 9.5, "c": 3.8}, "isotopically_pure_conductivity_W_per_m_K": 7.0, "conductivity_in_100_nm_grains_W_per_m_K": 5.0, "conductivity_by_axis_within_one_100_nm_grain_W_per_m_K": {"a": 5.5, "b": 7.2, "c": 2.2}, "frequency_below_which_heat_is_carried_in_100_nm_grains_cm-1": {"50%": 96, "90%": 372}, "percent_of_heat_by_the_lowest_three_branches_in_100_nm_grains": 55, "lattice_thermal_diffusivity_mm2_per_s": 3.4, "isochoric_heat_capacity_MJ_per_m3_K": 2.06, "heat_carriers": {"median_free_path_nm": 21, "median_speed_km_per_s": 3.1, "median_lifetime_ps": 7.0, "percent_of_heat_capacity_that_carries_half_the_heat": 1.9}, "heat_carriers_along_the_best_direction": {"median_speed_km_per_s": 2.2, "median_lifetime_ps": 5.3, "percent_of_heat_capacity_that_carries_half_the_heat": 2.5}, "heat_carriers_along_the_worst_direction": {"median_speed_km_per_s": 2.4, "median_lifetime_ps": 19, "percent_of_heat_capacity_that_carries_half_the_heat": 0.24}, "frequency_below_which_heat_is_carried_cm-1": {"50%": 73, "90%": 231}, "percent_of_heat_by_frequency_cm-1": {"0 to 50": 31, "50 to 100": 35, "100 to 150": 16, "150 to 200": 6, "200 to 250": 3, "250 to 300": 1, "300 to 350": 0, "350 to 400": 2, "400 to 450": 3, "over 450": 3}, "percent_of_heat_by_branch": {"1": 23, "2": 26, "3": 18, "4": 6, "5": 3, "6": 3, "7 to 33": 21}, "modes_that_carry_the_most_heat": [{"branch": 3, "at": "q = (0, 1/13, 0)", "equivalent_wavevectors": 2, "frequency_cm-1": 46, "speed_km_per_s": 6.7, "lifetime_ps": 33, "percent_of_heat": 2.3}, {"branch": 3, "at": "q = (1/7, 0, 0)", "equivalent_wavevectors": 2, "frequency_cm-1": 37, "speed_km_per_s": 6.3, "lifetime_ps": 43, "percent_of_heat": 2.2}, {"branch": 3, "at": "q = (0, 0, 1/5)", "equivalent_wavevectors": 2, "frequency_cm-1": 32, "speed_km_per_s": 5.7, "lifetime_ps": 49, "percent_of_heat": 1.9}, {"branch": 2, "at": "q = (1/7, 0, 0)", "equivalent_wavevectors": 2, "frequency_cm-1": 21, "speed_km_per_s": 3.6, "lifetime_ps": 110, "percent_of_heat": 1.8}, {"branch": 2, "at": "q = (1/7, 0, 1/5)", "equivalent_wavevectors": 4, "frequency_cm-1": 28, "speed_km_per_s": 3.5, "lifetime_ps": 63, "percent_of_heat": 1.7}, {"branch": 2, "at": "q = (0, 1/13, 1/5)", "equivalent_wavevectors": 4, "frequency_cm-1": 31, "speed_km_per_s": 3.5, "lifetime_ps": 56, "percent_of_heat": 1.7}, {"branch": 1, "at": "q = (1/7, 1/13, 1/5)", "equivalent_wavevectors": 8, "frequency_cm-1": 35, "speed_km_per_s": 3.3, "lifetime_ps": 36, "percent_of_heat": 1.7}, {"branch": 2, "at": "q = (1/7, 1/13, 0)", "equivalent_wavevectors": 4, "frequency_cm-1": 35, "speed_km_per_s": 3.7, "lifetime_ps": 49, "percent_of_heat": 1.7}], "heat_capacity_weighted_anharmonic_linewidth_percent_of_frequency": 1.4, "cubic_forces_at_classical_thermal_displacements_percent_of_harmonic": 15, "four_phonon_percent_of_heat_carrying_phonons_scattering": 6, "tunnelling_percent_of_conductivity": 4}, "ground_state": {"method": "r²SCAN", "program": "dft", "energy_above_hull_meV_per_atom": 27, "magnetic_order": "none"}, "notes_on_the_results": {"notes": ["The conductivity would be 6% higher without four-phonon scattering, and 2% lower in the relaxation-time approximation.", "Our own correction for the longest sound waves, which phono3py's mesh samples poorly, gives 10% of the conductivity.", "The grains' walls are taken to scatter every phonon. The conductivity in grains includes 0.27 W/(m K) of tunnelling, which was calculated again with the walls' scattering added to the modes' widths. The values by axis within one grain include tunnelling.", "Tunnelling isn't calculated again for the mean values without four-phonon scattering and with one isotope of each element, but is held at 0.26 W/(m K).", "By the fitted force constants, the lowest optical mode at Γ is 91 cm⁻¹, moving the atoms mostly along a, with 81% of its kinetic energy on S (52% on S2 and 29% on S1) and 16% on Y; and the lowest mode of the waves that double the cell, at the zone-boundary point q = (0, 0, 1), is 43 cm⁻¹, moving the atoms mostly along a, with 73% of its kinetic energy on Y (37% on Y3 and 25% on Y1), 14% on S (10% on S2) and 14% on O. A mode can be low because its atoms are heavy, so these shares needn't show which atom is held most loosely.", "A separate calculation of its harmonic spectrum, by frozen waves, found no imaginary mode at its own wavevectors."]}, "run_times": {"this_property": ["Drawing of randomly displaced supercells: 2 s on 4 vCPUs (AMD EPYC).", "r²SCAN single point, 98 runs: from 10 s (33 atoms, 8 k-points) to 26 s (44 atoms, 2×2×2 k-mesh) on 4 vCPUs (AMD EPYC), summing to 26 min.", "r²SCAN single point, 34 runs (55 atoms): from 9 s (2×2×2 k-mesh) to 14 s (9 k-points) on 16 vCPUs (AMD EPYC), summing to 5.9 min.", "r²SCAN DFPT permittivity and Born charges with their ground state (11 atoms, 96 k-points, further k-points of its own for the field's response): 43 s on 4 vCPUs (Intel Xeon 6975P-C).", "phono3py and FourPhonon, phonon Boltzmann transport with three-phonon scattering and randomly sampled four-phonon processes, after a fit of force constants to given forces (11 atoms, 910 three-phonon q-points): 4.9 min on 16 vCPUs (AMD EPYC).", "Together these used 4.6 vCPU-hours."]}}